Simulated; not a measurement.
{"formula": "Sr2Au15Sb2", "space_group": "R-3m", "property": "orbital make-up of the electronic states", "method": {"name": "r²SCAN, with Löwdin's projections of the states", "program": "our DFT code", "known_error": "In our tests on 61 crystals, our DFT code and VASP agreed within 0.05 eV on a centre and 1 point on a share nine times in ten, but another choice of orbitals often changes a share by 10 to 60% of itself, and typically moves a centre by 0.1 eV, or by 0.3 for an early metal's d and 0.7 for a metal's p."}, "notes": ["Our DFT code projects the states on free atoms' orbitals, made orthogonal by Löwdin's method, and our own script averages over energy, so counts and shares are approximate.", "A shell's centre is the mean energy of the middle 80% of its filled states, over all its element's atoms, and its marks are the means around their 10% and 90% points. Its count includes its share of the bonds, so a formally empty shell has one too.", "Energies are from the Fermi level, and states are counted down to −12 eV, or −17 for Sb 5s and Sb 5p. A shell may have gaps between its marks, so its centre is a mean and needn't be a level. Weight in a distant band can pull a mark far out, and the centre too.", "Densities of states are of both spins, and are converged to about 5%, except beside narrow peaks and in dips. Those at the Fermi level are averaged over about 0.1 eV, so beside a steep edge they take in its tail.", "The empty d shell of Sr is projected on for the shares, and not for the counts.", "The d shell of Sr is wide enough to take in part of the neighbours' states, so its weight at the Fermi level can be too high.", "These states are calculated without spin–orbit coupling, which would split Au 5d and Sb 5p."], "caution": "Some of these results are doubtful; see the notes after them.", "structure": {"cell": {"a": 9.901, "c": 13.902}, "sites": [["Sr", "6c", 0, 0, 0.3513], ["Au", "9d", 0.5, 0, 0.5], ["Au", "18f", 0.3343, 0, 0], ["Au", "18h", 0.1628, 0.8372, 0.4996], ["Sb", "6c", 0, 0, 0.1032]], "relaxed_in": "r²SCAN", "starting_structure": "a calculated one from the Alexandria database"}, "values": {"filled_shells": {"Au 5d": {"electrons_per_atom": 9.8, "centre_eV": -4.46, "lower_mark_eV": -6.3, "upper_mark_eV": -2.7}, "Sb 5s": {"electrons_per_atom": 1.8, "centre_eV": -9.5, "lower_mark_eV": -11.5, "upper_mark_eV": -3.1}, "Sb 5p": {"electrons_per_atom": 3.5, "centre_eV": -3.66, "lower_mark_eV": -7.1, "upper_mark_eV": -0.6}}, "states_at_the_fermi_level_per_eV_per_atom": 0.3, "mean_states_per_eV_per_atom_in_ranges_from_the_fermi_level": {"−1.5 to 0 eV": 0.3, "−0.3 to 0 eV": 0.29, "0 to 0.3 eV": 0.31, "0 to 1.5 eV": 0.36}, "shares_at_the_fermi_level_percent": {"Au 5d": 23, "Sb 5p": 19, "Sr 4d": 11, "Sb 5s": 2, "the rest": 46}, "states_at_the_fermi_level_per_eV_per_atom_of_its_element": {"Sr 4d": 0.31, "Au 5d": 0.089, "Sb 5s": 0.049, "Sb 5p": 0.55}}, "ground_state": {"method": "r²SCAN", "program": "our DFT code", "energy_above_hull_meV_per_atom": 39, "magnetic_order": "none"}, "notes_on_the_results": {"notes": ["Within 1.5 eV of the Fermi level the density of states, per eV and atom and averaged over about 0.1 eV, is highest (0.44) at +0.95 eV. Within 1.5 eV of the Fermi level it is lowest (0.26) at −0.20 eV.", "The rest of the states lies in shells that aren't named, such as most elements' outer s, or in no orbital, as between the atoms. At the Fermi level it is so large that the named shells are a poor description. Most metals' empty p shells aren't projected on, so their neighbours' counts and shares take in part of that weight."]}, "run_times": {"this_property": ["Our DFT code, r²SCAN single point with density of states, 2 runs (19 atoms, 5×5×5 k-mesh, 9×9×9 k-mesh for the density of states): 71 to 77 s each on 16 vCPUs (Intel Xeon).", "Of these, the runs added for the analysis of the shells (methods run: r²SCAN) used 19 vCPU-minutes.", "Of these, the runs added for the analysis of the Fermi level (methods run: r²SCAN) used 21 vCPU-minutes.", "A calculation may also rest on runs that weren't added for it."]}}